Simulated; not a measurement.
{"formula": "Zr4CuAl", "space_group": "I422", "property": "plasma frequency and Fermi velocity", "method": {"name": "r²SCAN", "program": "The DFT code and BoltzTraP2 26.3.1", "known_error": "In our tests on 28 metals, its plasma frequencies missed the measured ones by 13% in the median and were mostly too high, most of all in the magnets Fe and FeSn, at 1.7 and 2.6 times the measured."}, "notes": ["BoltzTraP2 interpolated the bands from 430 irreducible k-points. The sums over the Fermi surface are at 300 K, without spin–orbit coupling. The plasma frequency is Drude's, unscreened. All electrons are taken to have one mean free path λ, which isn't calculated. Correlations that make electrons heavier are left out."], "values": {"plasma_frequency_eV": 2.22, "rms_fermi_velocity_1e5_m_per_s": 2.45, "resistivity_times_mean_free_path_1e-16_ohm_m2": 27.2, "lowest_plasma_frequency_eV": 2.12, "highest_plasma_frequency_eV": 2.41, "resistivity_times_mean_free_path_along_best_axis_1e-16_ohm_m2": 27.0, "resistivity_times_mean_free_path_along_worst_axis_1e-16_ohm_m2": 27.7}, "structure": {"cell": {"a": 7.006, "c": 4.872}, "sites": [["Zr", "8j", 0.347, 0.847, 0.25], ["Cu", "2a", 0, 0, 0], ["Al", "2b", 0, 0, 0.5]], "relaxed_in": "r²SCAN", "starting_structure": "a calculated one from the Alexandria database"}, "ground_state": {"method": "r²SCAN", "program": "dft", "energy_above_hull_meV_per_atom": 28, "magnetic_order": "none"}, "notes_on_the_results": {"notes": ["The plasma frequency is 2.12 eV in the ab plane and 2.41 along c, with a root mean square of 2.22. On their own k-mesh, these sums have 0.62 states per eV and atom at the Fermi level.", "The resistivity times λ is 27.0 × 10⁻¹⁶ Ω m² in the ab plane and 27.7 along c, with a harmonic mean of 27.2."]}, "run_times": {"this_property": ["r²SCAN single point with band energies, 2 runs (6 atoms, 360 k-points): 15 s (bands at 71 k-points) and 22 s (bands at 195 k-points) on 4 vCPUs (AMD EPYC).", "r²SCAN single point with band energies, 3 runs (6 atoms, 360 k-points): from 7 s (bands at 430 k-points) to 13 s (bands at 320 k-points) on 16 vCPUs (AMD EPYC), summing to 33 s.", "BoltzTraP2, band interpolation and Boltzmann transport, 3 runs (6 atoms): from 4 s (6 bands, 195 irreducible k-points) to 5 s (6 bands, 430 irreducible k-points) on 4 vCPUs (Intel Xeon), summing to 14 s.", "Together these used 12 vCPU-minutes."]}}